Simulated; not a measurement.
{"formula": "CaMg3Ge2", "space_group": "C2/m", "property": "relaxed structure and formation energy", "method": {"name": "r²SCAN", "program": "dft", "known_error": "On alloys and other crystals with few anions or none in our tests, it missed measured formation enthalpies by 0.05 eV per atom and volumes by 1.5% on average. Its competing phases and elements may have used any of our builds. Put on one zero, their energies agreed within 0.13 meV per atom in nine of ten, but about one magnetic run in fifty ended in another state."}, "notes": ["A learned potential took the relaxation's first steps, and DFT finished it. No distortion of lower symmetry was looked for, except any that an order of spins or orbitals brings, so the crystal may be unstable against one.", "The hull is built from a list of measured and predicted phases of these elements, in the same method. Most of those were relaxed by a learned potential and then loosely by DFT, which in a few left the potential's cell as it was.", "The states at the Fermi level are averaged over about 0.1 eV.", "A label such as Mg1 counts that element's sites, in the structure's order.", "The formation energy is relative to fcc Ca, hcp Mg and diamond Ge.", "Our list of phases has no other structure of this formula, so none was compared."], "structure": {"cell": {"a": 17.055, "b": 4.33, "c": 8.373, "beta": 119.51}, "sites": [["Ca", "4i", 0.1375, 0, 0.1993], ["Mg", "4i", 0.043, 0, 0.7085], ["Mg", "4i", 0.3195, 0, 0.0888], ["Mg", "4i", 0.3925, 0, 0.4897], ["Ge", "4i", 0.2093, 0, 0.7181], ["Ge", "4i", 0.4931, 0, 0.1469]], "relaxed_in": "r²SCAN", "before_relaxation": {"source": "a calculated one from the Alexandria database", "space_group": "C2/m", "cell": {"a": 17.123, "b": 4.355, "c": 8.333, "beta": 118.53}, "sites": [["Ca", "4i", 0.1381, 0, 0.2027], ["Mg", "4i", 0.0448, 0, 0.7061], ["Mg", "4i", 0.3184, 0, 0.0872], ["Mg", "4i", 0.3908, 0, 0.4916], ["Ge", "4i", 0.2117, 0, 0.7141], ["Ge", "4i", 0.4922, 0, 0.1464]]}}, "values": {"formation_energy_eV_per_atom": -0.384, "energy_above_hull_meV_per_atom": 122, "cohesive_energy_eV_per_atom": 2.88, "band_gap_eV": 0.0, "states_at_fermi_level_per_eV_per_atom": 0.26, "unenhanced_sommerfeld_coefficient_mJ_per_K2_per_mol_of_atoms": 0.62, "density_g_per_cm3": 3.19, "volume_Å3_per_atom": 22.43, "magnetic_order": "none", "dimensions_of_bonding": 3, "is_polar": false, "nearest_neighbours_Å": {"Ge–Ge": 2.58, "Mg–Ge": 2.69, "Ca–Ge": 3.14}, "neighbours": {"Ca": "6 Ge (2 at 3.14, 2 at 3.20 and 2 at 3.42 Å) and 8 Mg at 3.52 to 3.80 Å [1 more Ge at 3.89 Å]", "Mg1": "3 Ge (2 at 2.70 and 1 at 2.80 Å), 7 Mg at 3.02 to 3.23 Å and 2 Ca at 3.52 and 3.60 Å", "Mg2": "4 Ge (1 at 2.72, 1 at 2.75 and 2 at 2.89 Å), 5 Mg (1 at 2.95, 2 at 3.01 and 2 at 3.02 Å) and 3 Ca (2 at 3.58 and 1 at 3.65 Å)", "Mg3": "3 Ge (1 at 2.69 and 2 at 2.78 Å), 6 Mg at 2.95 to 3.58 Å and 3 Ca (2 at 3.61 and 1 at 3.80 Å)", "Ge1": "6 Mg at 2.72 to 2.89 Å and 2 Ca at 3.20 Å", "Ge2": "1 Ge at 2.58 Å, 4 Mg (1 at 2.69, 2 at 2.70 and 1 at 2.75 Å) and 4 Ca (2 at 3.14 and 2 at 3.42 Å)"}, "lowest_mixture_of_other_formulas": [{"formula": "Mg2Ge", "space_group": "Fm-3m", "share_of_atoms": 0.5, "formation_energy_eV_per_atom": -0.351, "structure_is_from": "the Materials Project"}, {"formula": "CaMgGe", "space_group": "Pnma", "share_of_atoms": 0.5, "formation_energy_eV_per_atom": -0.661, "structure_is_from": "the Materials Project"}], "energy_above_that_mixture_meV_per_atom": 122}, "notes_on_the_results": {"notes": ["No moments survive from a start with parallel spins.", "It has no gap, as the valence and conduction bands overlap, by at least 0.32 eV."]}, "run_times": {"relaxation_and_ground_state": ["The learned potential PET-MAD, first guess at the structure, which DFT may not use (12 atoms): 10 s on 4 vCPUs (Intel Xeon).", "r²SCAN single point, 2 runs (12 atoms): 14 s (135 k-points, light settings) and 24 s (40 k-points, spin-polarised) on 4 vCPUs (Intel Xeon).", "r²SCAN single point, 2 runs (12 atoms): 9 s (135 k-points, spin-polarised, light settings) and 15 s (384 k-points) on 16 vCPUs (Intel Xeon).", "r²SCAN relaxation, 2 runs (12 atoms): 21 s (135 k-points, 6 steps) and 36 s (384 k-points, 4 steps) on 16 vCPUs (Intel Xeon).", "r²SCAN single point with band energies, 3 runs (12 atoms, 200 k-points): from 12 s (bands at 45 k-points) to 19 s (bands at 73 k-points) on 16 vCPUs (Intel Xeon), summing to 47 s.", "Together these used 37 vCPU-minutes."]}}